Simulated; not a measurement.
{"film": "amorphous In–Ga oxide (In:Ga = 1:1)", "defect": "two H in an oxygen vacancy", "method": "Plane-wave PAW DFT in VASP 6.6.1, with the potentials In_d, Ga_d_GW, Zn, O and H, at 450 eV, in a periodic amorphous cell of about 72 metal atoms, made self-consistent at the one k-point (¼, ¼, ¼). Each run begins with a rough one in PBEsol, which in a charged cell gives a BRMIX warning, as it starts from neutral atoms. Every run is a single point at a structure that r²SCAN relaxed in our DFT code, in a cell that a learned potential had quenched. A defect's structure is a minimum from a search about one site. It needn't be the lowest there, nor its charge the stable one. The cell has one defect for about 100 O, and a uniform background cancels any charge. Its O are matched to the perfect film's by the least movement, which also names any vacant site, and a distance from the defect is from the nearest of that site and its H. r²SCAN and LAK are meta-GGAs, and HSE06 is a screened hybrid. A quadrupole coupling, as NMR sees it, is C_Q = eQV_zz/h, where V_zz is the largest principal value in size of the electric field gradient at the nucleus, with the atoms at rest and no spin. η is that tensor's asymmetry, from 0 to 1, and near 1 the sign of C_Q means little. Q is 2.85783 for ²H, −25.58 for ¹⁷O, 772 for ¹¹⁵In, 107 for ⁷¹Ga and 122 for ⁶⁷Zn, in mb (Pyykkö, Mol. Phys. 116, 1328, 2018), the last good to 8%. The cores are frozen, so their polarisation is left out. The atoms described are any H, any hydroxyl's O, the nearest metal to any H on metal and, where electrons are trapped, the nearby metal or pair of metals whose spheres gain most s electrons in r²SCAN. Beside an H, those must also match the metals that hold the electrons in our DFT code. If that leaves no O or no metal, the most changed one is added, which is that within 4 Å whose 1s level the defect moves most, up or down. In, Ga and Zn count as bonded to O within 2.65, 2.35 and 2.5 Å, and to H within 2.45, 2.2 and 2.25, and H to O within 1.3. Sites with no such form, which can be most of them, give no value. Two sites that lead to one form count once, and a quantity is over those that have it in all its methods.", "film's_making": "The film is modelled by 8 cubic, periodic and stoichiometric cells of 180 atoms, with no surface and no hydrogen of their own. A learned potential cooled each from a melt, at 10 K/ps from 1,900 to 700 K, at no pressure. r²SCAN relaxed the cells to zero pressure, though a cube keeps a shear stress of about 1 GPa, and aged them: it put a vacancy (neutral, and +2) or a proton at each O, or a hydride beside each metal atom, relaxed, undid that and relaxed again, and kept any form that was over 0.04 eV lower with no O–O or metal–metal bond. A wider search can still find lower ones. A sputtered or ALD film isn't made so, and its structure may differ.", "known_errors": "Against PySCF's r²SCAN with all electrons in 11 small molecules, the gradients at In, Ga and Zn were on average 10 to 12% too small with the usual potentials, and 2 to 4% with semicore ones, which free the next s and p shells. With either they were about 4% too small at O, and 3% too large at H. In four cells of amorphous InGaZnO₄, semicore potentials raised In's by 10%, Ga's by 9% and Zn's by 4%. No value here is corrected for that. In five defects' cells with the usual potentials, a cutoff of 600 eV or four k-points moved an element's in r²SCAN by under 1% on average. No larger cell was tried, and no second code has repeated a film.", "lab_check": "Against seven measured couplings of Zn, Ga and O in crystalline oxides and hydroxides, r²SCAN's median miss was 20%, which misses our bar of 15%, LAK's 20% and HSE06's 18%. r²SCAN's were 20 to 26% too small at three Ga, 43% at the one Zn, and up to 17% too large at three O. With semicore potentials, which we tried afterwards, its median miss was 18%. We found none at In or H, or in a film.", "summary_of": "Quadrupole couplings", "density_g/cm³": 6.02, "cells": 8, "the size of ²H's C_Q at a hydroxyl's H at charge +2, in MHz": {"values": 8, "how_many_of_those_are_of_a_form_that": {"relaxes to another structure in HSE06": 1}, "mean": {"r²SCAN": 0.241, "LAK": 0.24, "HSE06": 0.242}, "standard_deviation": {"r²SCAN": 0.034, "LAK": 0.035, "HSE06": 0.034}, "least": {"r²SCAN": 0.19, "LAK": 0.187, "HSE06": 0.191}, "most": {"r²SCAN": 0.283, "LAK": 0.284, "HSE06": 0.284}}, "the size of ²H's C_Q at an H on metal at charge +2, in MHz": {"values": 8, "how_many_of_those_are_of_a_form_that": {"relaxes to another structure in HSE06": 1}, "mean": {"r²SCAN": 0.072, "LAK": 0.075, "HSE06": 0.074}, "standard_deviation": {"r²SCAN": 0.009, "LAK": 0.009, "HSE06": 0.009}, "least": {"r²SCAN": 0.06, "LAK": 0.062, "HSE06": 0.062}, "most": {"r²SCAN": 0.082, "LAK": 0.086, "HSE06": 0.086}}, "the size of ²H's C_Q at an H on metal at charge 0, in MHz": {"values": 16, "how_many_of_those_are_of_a_form_that": {"leaves a lasting rearrangement of the film": 4}, "mean": {"r²SCAN": 0.063, "LAK": 0.065, "HSE06": 0.065}, "standard_deviation": {"r²SCAN": 0.019, "LAK": 0.02, "HSE06": 0.02}, "least": {"r²SCAN": 0.028, "LAK": 0.029, "HSE06": 0.029}, "most": {"r²SCAN": 0.098, "LAK": 0.101, "HSE06": 0.102}, "mean_by_the_atom's_neighbours,_or_for_a_hydroxyl's_H_by_its_O's": {"In2 (4 values)": {"r²SCAN": 0.043, "LAK": 0.045, "HSE06": 0.045}, "InGa (5 values)": {"r²SCAN": 0.068, "LAK": 0.071, "HSE06": 0.07}}}, "the size of ¹¹⁵In's C_Q at the nearest metal to an H on metal at charge 0, in MHz": {"values": 7, "how_many_of_those_are_of_a_form_that": {"leaves a lasting rearrangement of the film": 1}, "mean": {"r²SCAN": 266, "LAK": 263, "HSE06": 278}, "standard_deviation": {"r²SCAN": 97, "LAK": 97, "HSE06": 102}, "least": {"r²SCAN": 173, "LAK": 170, "HSE06": 181}, "most": {"r²SCAN": 442, "LAK": 436, "HSE06": 461}}, "the size of ¹⁷O's C_Q at a hydroxyl's O at charge +2, in MHz": {"values": 8, "how_many_of_those_are_of_a_form_that": {"relaxes to another structure in HSE06": 1}, "mean": {"r²SCAN": 6.11, "LAK": 6.19, "HSE06": 6.18}, "standard_deviation": {"r²SCAN": 0.87, "LAK": 0.79, "HSE06": 0.91}, "least": {"r²SCAN": 5.15, "LAK": 5.42, "HSE06": 5.17}, "most": {"r²SCAN": 7.36, "LAK": 7.56, "HSE06": 7.53}}, "the size of ¹⁷O's C_Q at the most changed O within 4 Å at charge 0, in MHz": {"values": 8, "how_many_of_those_are_of_a_form_that": {"leaves a lasting rearrangement of the film": 2}, "mean": {"r²SCAN": 3.79, "LAK": 3.57, "HSE06": 3.93}, "standard_deviation": {"r²SCAN": 1.27, "LAK": 1.2, "HSE06": 1.29}, "least": {"r²SCAN": 1.87, "LAK": 1.72, "HSE06": 1.98}, "most": {"r²SCAN": 5.96, "LAK": 5.54, "HSE06": 6.16}}, "the size of ⁷¹Ga's C_Q at the nearest metal to an H on metal at charge +2, in MHz": {"values": 7, "how_many_of_those_are_of_a_form_that": {"relaxes to another structure in HSE06": 1}, "mean": {"r²SCAN": 18.8, "LAK": 18.8, "HSE06": 19.5}, "standard_deviation": {"r²SCAN": 6.2, "LAK": 6.3, "HSE06": 6.5}, "least": {"r²SCAN": 9.6, "LAK": 9.6, "HSE06": 10.0}, "most": {"r²SCAN": 25.9, "LAK": 26.2, "HSE06": 26.6}}, "the size of ⁷¹Ga's C_Q at the nearest metal to an H on metal at charge 0, in MHz": {"values": 9, "how_many_of_those_are_of_a_form_that": {"leaves a lasting rearrangement of the film": 3}, "mean": {"r²SCAN": 19.7, "LAK": 19.8, "HSE06": 20.2}, "standard_deviation": {"r²SCAN": 5.6, "LAK": 5.6, "HSE06": 5.6}, "least": {"r²SCAN": 12.5, "LAK": 12.3, "HSE06": 12.7}, "most": {"r²SCAN": 31.2, "LAK": 31.1, "HSE06": 31.9}, "mean_by_the_atom's_neighbours,_or_for_a_hydroxyl's_H_by_its_O's": {"3 O and 1 H (6 values)": {"r²SCAN": 18.7, "LAK": 18.8, "HSE06": 19.3}, "4 O and 1 H (3 values)": {"r²SCAN": 21.7, "LAK": 21.9, "HSE06": 22.0}}}}